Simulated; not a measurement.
{"formula": "Ag2PdF4", "space_group": "P2_1/c", "property": "band gap under pressure", "method": {"name": "r²SCAN, from cells of slightly less and more volume with the shape and atoms relaxed, at 0 K", "program": "dft", "known_error": "In our tests of r²SCAN on nine mostly stiff crystals without moments, the gap's dE/d ln V was on average 1.0 eV from the measured one and its dE/dP 7 meV per GPa, though a soft crystal's error per GPa can be many times that."}, "notes": ["The remaining notes are on the crystal's structure and ground state.", "r²SCAN puts Cu's and Ag's filled d levels too high, so such a compound's gap is typically 1 to 2 eV too narrow, and can close."], "caution": "The crystal's structure or ground state is in some doubt; see the notes after the results.", "structure": {"cell": {"a": 3.824, "b": 8.827, "c": 5.962, "beta": 95.3}, "sites": [["Ag", "4e", 0.3219, 0.1667, 0.6586], ["Pd", "2a", 0, 0, 0], ["F", "4e", 0.2007, 0.706, 0.5221], ["F", "4e", 0.2775, 0.0505, 0.2858]], "relaxed_in": "r²SCAN", "starting_structure": "a guess, made by putting other elements into another crystal's structure, and relaxing or resizing it with learned potentials"}, "values": {"gap_slope_with_pressure_meV_per_GPa": -63.5, "gap_slope_with_log_volume_eV": 3.45, "least_direct_gap_slope_with_log_volume_eV": 2.56, "hydrostatic_bulk_modulus_GPa": 54.3}, "ground_state": {"method": "r²SCAN", "program": "dft", "energy_above_hull_meV_per_atom": 0, "band_gap_eV": 1.31, "magnetic_order": "none"}, "notes_on_the_results": {"notes": ["With 2% less and more volume (steps of 0.02 in ln V), and the shape and atoms relaxed, the pressure changes by +1.14 and −1.03 GPa, which is a bulk modulus of 54.3 GPa. Each 1% of volume changes a by 0.81%, b by 0.29% and c by −0.08%, and the angles too.", "The r²SCAN gap changes by −67 meV when squeezed and by +71 meV when stretched, so dE/d ln V is 3.45 eV and dE/dP is −63.5 meV per GPa.", "The least direct gap changes by −50 meV when squeezed and by +53 meV when stretched, so its dE/d ln V is 2.56 eV and its dE/dP is −47.1 meV per GPa.", "The remaining notes are on the crystal's structure and ground state.", "The crystal's relaxation began in space group P-1 with 14 atoms in the primitive cell, and ended within 0.03 Å of the higher symmetry of space group P2_1/c.", "Learned potentials relaxed some other structures of this formula and put them higher, and DFT didn't calculate them, so one may still be lower."]}, "run_times": {"this_property": ["r²SCAN relaxation in a fixed cell, 9 runs (14 atoms, 210 k-points): from 7 s (1 step) to 42 s (4 steps) on 16 vCPUs, summing to 2.2 min.", "r²SCAN single point with band energies, 3 runs (14 atoms, 48 k-points, bands at 72 k-points): 4 to 6 s each on 16 vCPUs (AMD EPYC), summing to 16 s.", "Together these used 40 vCPU-minutes."]}}